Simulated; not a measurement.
{"material": "In on 3C-SiC(110)", "family": "contacts to silicon carbide", "design": {"semiconductor": "3C-SiC", "face": "(110)", "contact": "In"}, "name": "In on 3C-SiC(110)", "semiconductor": "3C-SiC", "semiconductor_face": "(110)", "contact": "In", "contact_structure": "body-centred tetragonal", "contact_space_group": "I4/mmm", "spin": "none, so any magnetic order is left out", "terminating_element": null, "segregated_element": null, "method": "Periodic cells of alternating semiconductor and contact, each with two interfaces and its own orientation of the contact, which takes the strain. The learned potential PET-MAD chose each cell's endings and arrangement. Our DFT code then relaxed all but the semiconductor's middle in r²SCAN (PAW, 480 eV). A barrier joins r²SCAN's Fermi level to the bulk's HSE06 band edges through the electrostatic potential in that middle, with spin–orbit coupling in the valence edge. It and the interface energy are means of the cell's two interfaces. The interface energy is against the bulk semiconductor and the strained contact, whose strain energy is the learned potential's, at the chemical potentials given, which are in the middle of any range that is left free, and against the pure element for any added atoms. That with no reservoir has each cell at the potentials that favour it least, of those that the two crystals allow. A relaxation has settled once its forces are under 0.12 eV/Å and the next step promises under 0.03 eV, or once they are under 0.35 eV/Å and two steps have gained under 0.03 eV.", "check_against_measurements": {"summary": "This method failed its comparison with measurements on such contacts. Against 8 published barriers of cleanly laid or reacted contacts on bare 6H-SiC, it was 0.39 eV off (root mean square), and 0.18 eV too high on average. Seven more, on oxygen-covered 3C-SiC, were 0.71 eV too low. Over all 15, the difference between two contacts was 0.51 eV off, which is worse than the 0.41 eV of predicting none, and had the right sign in only 12 of 23 pairs that differ by 0.2 eV or more. Most compounds, and interface energies, are unchecked. The calculated gaps are 0.11 to 0.14 eV under the measured ones in Hara's thesis (Kyoto University). So these values are this method's, and aren't known to be a real contact's.", "properties": {}}, "notes": ["every interface is clean and at 0 K; the search lets the outer 3 to 4 Å of each crystal mix, which for a reactive metal can take up most or all of the contact, as that may be only 11 Å thick", "the search is short and can miss the lowest arrangement, and the barriers have no image lowering or band bending", "the k-mesh is shifted to leave out the zone's centre, so states at a band's very edge aren't sampled; a negative barrier means that the Fermi level lies in the band, and its size is rough", "VASP supplied the band edges' small steps from the k-mesh to the true extrema, and the spin–orbit shift"], "caution": "Some of these results are doubtful; see the notes after them.", "electron_barrier_eV": 0.7, "hole_barrier_eV": 1.53, "hse06_band_gap_eV": 2.22, "interface_energy_J_per_m2": 1.93, "interface_energy_with_no_reservoir_J_per_m2": 1.93, "values_are": "means over the cells", "cells_without_a_result": 0, "barrier_standard_error_eV": 0.14, "barrier_standard_error_is": "from the 0.27 eV by which such a contact's cells usually scatter", "chemical_potentials_against_the_elements_eV": {"Si": -0.36, "C": -0.36, "In": 0.0}, "cells": [{"contact_face": "(101)", "contact_strains_percent": [6.1, -6.7], "area_angstrom2": 67.0, "formula": "C75In38Si75", "electron_barrier_eV": 0.73, "hole_barrier_eV": 1.5, "interface_energy_J_per_m2": 1.92, "k_mesh": [6, 2, 1], "largest_force_eV_per_angstrom": 0.064, "relaxation_settled": true, "thickest_mixed_layer_angstrom": 0.0, "contact_atoms": 38, "contact_atoms_over_3.6_angstrom_from_the_semiconductors": 28, "structure_from_the_learned_potential": {"lattice_angstrom": [[3.079, 4.354, 0.0], [-9.236, 8.707, 0.0], [1.489, -2.044, 38.782]], "species": ["In", "In", "In", "In", "In", "In", "In", "In", "In", "In", "In", "In", "C", "C", "C", "C", "C", "Si", "Si", "Si", "Si", "Si", "Si", "Si", "Si", "Si", "Si", "C", "C", "C", "C", "C", "C", "C", "C", "C", "C", "Si", "Si", "Si", "Si", "Si", "Si", "C", "Si", "C", "Si", "C", "Si", "C", "Si", "C", "Si", "C", "Si", "C", "Si", "C", "Si", "C", "Si", "C", "Si", "C", "Si", "C", "Si", "C", "Si", "C", "Si", "C", "Si", "C", "Si", "C", "Si", "C", "Si", "C", "Si", "C", "Si", "C", "Si", "C", "Si", "C", "Si", "C", "Si", "C", "Si", "C", "Si", "C", "Si", "C", "Si", "C", "Si", "C", "Si", "C", "Si", "C", "Si", "C", "Si", "C", "Si", "C", "Si", "C", "Si", "C", "Si", "C", "Si", "C", "Si", "C", "Si", "Si", "Si", "Si", "Si", "C", "C", "C", "C", "C", "C", "C", "C", "C", "C", "Si", "Si", "Si", "Si", "Si", "C", "C", "C", "C", "Si", "Si", "C", "Si", "Si", "Si", "Si", "Si", "Si", "Si", "Si", "C", "C", "C", "C", "C", "In", "In", "In", "In", "In", "In", "In", "In", "In", "In", "In", "In", "In", "In", "In", "In", "In", "In", "In", "In", "In", "In", "In", "In", "In", "In"], "cartesian_positions_angstrom": [[-4.643, 7.084, -14.658], [1.534, 3.382, -14.615], [-1.548, 2.034, -14.583], [-1.496, 8.369, -14.503], [-4.561, 10.124, -14.477], [-1.514, 5.172, -14.376], [-7.629, 8.975, -14.4], [-1.509, 6.951, -11.76], [-4.592, 11.339, -11.742], [1.564, 2.596, -11.748], [-1.509, 2.626, -11.718], [-4.582, 6.962, -11.729], [-4.619, 5.428, -10.019], [1.538, 5.425, -10.016], [-4.62, 9.788, -10.015], [-7.698, 9.793, -10.012], [-1.541, 5.442, -10.006], [-3.083, 8.754, -9.983], [-3.075, 4.402, -9.979], [-6.159, 8.757, -9.982], [-0.007, 4.403, -9.977], [0.001, 0.047, -9.977], [-4.618, 6.523, -8.484], [-4.618, 10.877, -8.482], [-1.54, 2.166, -8.481], [-1.54, 6.53, -8.478], [1.538, 2.175, -8.479], [-6.158, 7.612, -8.475], [-3.076, 3.259, -8.473], [-3.081, 7.614, -8.474], [-0.003, 3.258, -8.472], [-6.156, 11.967, -8.472], [-4.618, 5.442, -6.933], [-7.697, 9.796, -6.932], [-1.539, 5.444, -6.93], [-4.619, 9.796, -6.932], [1.538, 5.441, -6.931], [-3.077, 4.357, -6.93], [-6.157, 8.708, -6.93], [-3.08, 8.71, -6.93], [-0.001, 4.356, -6.928], [-0.0, 0.002, -6.929], [-4.618, 10.884, -5.39], [-6.158, 7.618, -5.391], [-1.538, 6.532, -5.389], [-3.078, 3.266, -5.391], [-4.618, 6.531, -5.391], [-3.078, 7.619, -5.391], [-7.696, 10.884, -5.39], [-6.157, 11.972, -5.39], [-1.54, 2.176, -5.39], [-0.001, 3.264, -5.39], [-6.157, 8.708, -3.848], [-4.618, 9.796, -3.848], [-3.079, 4.354, -3.848], [-1.539, 5.442, -3.848], [-3.079, 8.708, -3.848], [-4.618, 5.442, -3.848], [-9.236, 8.708, -3.848], [-7.696, 9.796, -3.848], [0.0, 4.354, -3.848], [1.539, 5.442, -3.848], [-4.618, 10.884, -2.309], [-6.157, 7.619, -2.309], [-1.539, 6.531, -2.309], [-3.079, 3.265, -2.309], [-4.618, 6.531, -2.309], [-3.079, 7.619, -2.309], [-7.696, 10.884, -2.309], [-6.157, 11.973, -2.309], [-1.539, 2.177, -2.309], [0.0, 3.265, -2.309], [-6.157, 8.708, -0.77], [-4.618, 9.796, -0.77], [-3.079, 4.354, -0.77], [-1.539, 5.442, -0.77], [-3.079, 8.708, -0.77], [-4.618, 5.442, -0.77], [-9.236, 8.708, -0.77], [-7.696, 9.796, -0.77], [0.0, 4.354, -0.77], [1.539, 5.442, -0.77], [-4.618, 10.884, 0.77], [-6.157, 7.619, 0.77], [-1.539, 6.531, 0.77], [-3.079, 3.265, 0.77], [-4.618, 6.531, 0.77], [-3.079, 7.619, 0.77], [-7.696, 10.884, 0.77], [-6.157, 11.973, 0.77], [-1.539, 2.177, 0.77], [0.0, 3.265, 0.77], [-6.157, 8.708, 2.309], [-4.618, 9.796, 2.309], [-3.079, 4.354, 2.309], [-1.539, 5.442, 2.309], [-3.079, 8.708, 2.309], [-4.618, 5.442, 2.309], [-9.236, 8.708, 2.309], [-7.696, 9.796, 2.309], [0.0, 4.354, 2.309], [1.539, 5.442, 2.309], [-4.618, 10.884, 3.848], [-6.157, 7.619, 3.848], [-1.539, 6.531, 3.848], [-3.079, 3.265, 3.848], [-4.618, 6.531, 3.848], [-3.079, 7.619, 3.848], [-7.696, 10.884, 3.848], [-6.157, 11.973, 3.848], [-1.539, 2.177, 3.848], [0.0, 3.265, 3.848], [-6.157, 8.707, 5.39], [-4.618, 9.795, 5.389], [-3.078, 4.353, 5.39], [-1.539, 5.442, 5.389], [-3.078, 8.707, 5.389], [-4.617, 5.441, 5.389], [-9.235, 8.707, 5.39], [-7.696, 9.796, 5.389], [0.0, 4.353, 5.39], [1.54, 5.441, 5.389], [-4.618, 10.882, 6.932], [1.539, 2.176, 6.931], [-1.539, 6.529, 6.932], [-4.617, 6.529, 6.931], [-1.539, 2.175, 6.932], [-6.157, 7.617, 6.931], [-6.157, 11.971, 6.931], [-3.078, 3.263, 6.932], [-3.078, 7.618, 6.93], [-0.0, 3.264, 6.932], [-4.618, 9.791, 8.471], [-7.696, 9.795, 8.471], [-1.539, 5.44, 8.471], [-4.617, 5.44, 8.472], [1.54, 5.439, 8.473], [-6.158, 8.706, 8.471], [0.002, -0.0, 8.471], [-3.078, 8.707, 8.47], [-3.078, 4.353, 8.472], [-0.0, 4.353, 8.473], [-3.076, 7.61, 10.012], [-6.154, 11.963, 10.013], [-6.159, 7.608, 10.013], [-0.002, 3.257, 10.015], [-4.617, 6.525, 10.021], [1.539, 2.174, 10.021], [-3.077, 3.255, 10.015], [-1.539, 6.521, 10.023], [-4.618, 10.87, 10.023], [-1.539, 2.165, 10.026], [-3.076, 8.746, 11.521], [-6.162, 8.748, 11.521], [0.005, 0.04, 11.523], [-3.077, 4.397, 11.524], [-0.005, 4.392, 11.529], [-7.697, 9.789, 11.544], [-1.54, 5.431, 11.551], [-4.618, 9.772, 11.552], [-4.618, 5.431, 11.55], [1.538, 5.419, 11.558], [-1.5, 2.599, 13.264], [-4.585, 11.325, 13.257], [-4.586, 6.934, 13.285], [-1.512, 6.976, 13.286], [1.575, 2.574, 13.303], [-7.665, 9.426, 15.914], [-4.545, 4.521, 15.948], [-1.465, 5.667, 15.997], [1.55, 3.917, 16.05], [-4.609, 10.625, 16.103], [-4.662, 7.628, 16.164], [-1.574, 2.617, 16.192], [-5.693, 12.206, 18.653], [0.43, 2.238, 18.594], [-2.645, 4.158, 18.877], [-5.78, 5.975, 18.711], [0.406, 5.362, 18.906], [-2.602, 7.222, 18.558], [-5.74, 9.107, 19.0], [1.907, 2.831, 21.357], [-1.093, 1.594, 21.602], [-4.284, 3.444, 21.501], [-4.142, 9.665, 21.734], [-1.102, 4.681, 21.727], [-4.224, 6.59, 21.39], [-7.353, 8.415, 21.652]]}, "structure_relaxed_in_r2scan": {"lattice_angstrom": [[3.079, 4.354, 0.0], [-9.236, 8.707, 0.0], [1.524, -2.087, 38.74]], "species": ["In", "In", "In", "In", "In", "In", "In", "In", "In", "In", "In", "In", "C", "C", "C", "C", "C", "Si", "Si", "Si", "Si", "Si", "Si", "Si", "Si", "Si", "Si", "C", "C", "C", "C", "C", "C", "C", "C", "C", "C", "Si", "Si", "Si", "Si", "Si", "Si", "C", "Si", "C", "Si", "C", "Si", "C", "Si", "C", "Si", "C", "Si", "C", "Si", "C", "Si", "C", "Si", "C", "Si", "C", "Si", "C", "Si", "C", "Si", "C", "Si", "C", "Si", "C", "Si", "C", "Si", "C", "Si", "C", "Si", "C", "Si", "C", "Si", "C", "Si", "C", "Si", "C", "Si", "C", "Si", "C", "Si", "C", "Si", "C", "Si", "C", "Si", "C", "Si", "C", "Si", "C", "Si", "C", "Si", "C", "Si", "C", "Si", "C", "Si", "C", "Si", "C", "Si", "C", "Si", "C", "Si", "Si", "Si", "Si", "Si", "C", "C", "C", "C", "C", "C", "C", "C", "C", "C", "Si", "Si", "Si", "Si", "Si", "C", "C", "C", "C", "Si", "Si", "C", "Si", "Si", "Si", "Si", "Si", "Si", "Si", "Si", "C", "C", "C", "C", "C", "In", "In", "In", "In", "In", "In", "In", "In", "In", "In", "In", "In", "In", "In", "In", "In", "In", "In", "In", "In", "In", "In", "In", "In", "In", "In"], "cartesian_positions_angstrom": [[-4.628, 7.072, -14.604], [1.565, 3.395, -14.58], [-1.557, 2.032, -14.539], [-1.441, 8.366, -14.46], [-4.583, 10.084, -14.445], [-1.5, 5.163, -14.325], [-7.641, 8.979, -14.232], [-1.512, 6.922, -11.756], [-4.579, 11.303, -11.731], [1.567, 2.568, -11.748], [-1.504, 2.61, -11.702], [-4.575, 6.941, -11.715], [-4.618, 5.432, -10.02], [1.536, 5.43, -10.015], [-4.621, 9.793, -10.013], [-7.7, 9.798, -10.016], [-1.541, 5.45, -10.009], [-3.083, 8.746, -10.0], [-3.075, 4.396, -9.996], [-6.161, 8.751, -10.002], [-0.008, 4.395, -10.0], [-0.0, 0.041, -10.0], [-4.619, 6.527, -8.48], [-4.619, 10.884, -8.478], [-1.54, 2.171, -8.478], [-1.541, 6.536, -8.476], [1.537, 2.18, -8.479], [-6.158, 7.616, -8.478], [-3.076, 3.264, -8.475], [-3.082, 7.618, -8.473], [-0.003, 3.263, -8.475], [-6.156, 11.972, -8.475], [-4.619, 5.442, -6.933], [-7.696, 9.798, -6.934], [-1.54, 5.445, -6.932], [-4.618, 9.798, -6.932], [1.538, 5.442, -6.931], [-3.078, 4.356, -6.932], [-6.157, 8.709, -6.934], [-3.08, 8.708, -6.931], [-0.002, 4.354, -6.932], [0.0, 0.002, -6.932], [-4.618, 10.885, -5.39], [-6.157, 7.62, -5.391], [-1.54, 6.531, -5.39], [-3.079, 3.266, -5.39], [-4.618, 6.53, -5.391], [-3.079, 7.62, -5.389], [-7.696, 10.884, -5.391], [-6.157, 11.974, -5.39], [-1.54, 2.176, -5.39], [-0.001, 3.265, -5.39], [-6.157, 8.708, -3.848], [-4.618, 9.796, -3.848], [-3.079, 4.354, -3.848], [-1.539, 5.442, -3.848], [-3.079, 8.708, -3.848], [-4.618, 5.442, -3.848], [-9.236, 8.708, -3.848], [-7.696, 9.796, -3.848], [0.0, 4.354, -3.848], [1.539, 5.442, -3.848], [-4.618, 10.884, -2.309], [-6.157, 7.619, -2.309], [-1.539, 6.531, -2.309], [-3.079, 3.265, -2.309], [-4.618, 6.531, -2.309], [-3.079, 7.619, -2.309], [-7.696, 10.884, -2.309], [-6.157, 11.973, -2.309], [-1.539, 2.177, -2.309], [0.0, 3.265, -2.309], [-6.157, 8.708, -0.77], [-4.618, 9.796, -0.77], [-3.079, 4.354, -0.77], [-1.539, 5.442, -0.77], [-3.079, 8.708, -0.77], [-4.618, 5.442, -0.77], [-9.236, 8.708, -0.77], [-7.696, 9.796, -0.77], [0.0, 4.354, -0.77], [1.539, 5.442, -0.77], [-4.618, 10.884, 0.77], [-6.157, 7.619, 0.77], [-1.539, 6.531, 0.77], [-3.079, 3.265, 0.77], [-4.618, 6.531, 0.77], [-3.079, 7.619, 0.77], [-7.696, 10.884, 0.77], [-6.157, 11.973, 0.77], [-1.539, 2.177, 0.77], [0.0, 3.265, 0.77], [-6.157, 8.708, 2.309], [-4.618, 9.796, 2.309], [-3.079, 4.354, 2.309], [-1.539, 5.442, 2.309], [-3.079, 8.708, 2.309], [-4.618, 5.442, 2.309], [-9.236, 8.708, 2.309], [-7.696, 9.796, 2.309], [0.0, 4.354, 2.309], [1.539, 5.442, 2.309], [-4.618, 10.884, 3.848], [-6.157, 7.619, 3.848], [-1.539, 6.531, 3.848], [-3.079, 3.265, 3.848], [-4.618, 6.531, 3.848], [-3.079, 7.619, 3.848], [-7.696, 10.884, 3.848], [-6.157, 11.973, 3.848], [-1.539, 2.177, 3.848], [0.0, 3.265, 3.848], [-6.157, 8.707, 5.39], [-4.618, 9.796, 5.389], [-3.078, 4.354, 5.391], [-1.539, 5.443, 5.39], [-3.078, 8.708, 5.39], [-4.618, 5.443, 5.39], [-9.236, 8.708, 5.39], [-7.696, 9.797, 5.39], [-0.0, 4.354, 5.39], [1.539, 5.443, 5.39], [-4.618, 10.884, 6.931], [1.539, 2.178, 6.932], [-1.54, 6.531, 6.932], [-4.617, 6.531, 6.933], [-1.539, 2.177, 6.932], [-6.158, 7.619, 6.932], [-6.157, 11.974, 6.931], [-3.079, 3.266, 6.933], [-3.078, 7.62, 6.931], [-0.0, 3.266, 6.931], [-4.618, 9.795, 8.472], [-7.696, 9.798, 8.473], [-1.539, 5.443, 8.473], [-4.618, 5.444, 8.476], [1.539, 5.442, 8.474], [-6.158, 8.708, 8.474], [0.001, 0.002, 8.473], [-3.078, 8.709, 8.474], [-3.078, 4.356, 8.475], [-0.001, 4.355, 8.473], [-3.078, 7.618, 10.017], [-6.154, 11.972, 10.016], [-6.16, 7.616, 10.018], [-0.002, 3.264, 10.015], [-4.619, 6.533, 10.022], [1.539, 2.183, 10.017], [-3.078, 3.263, 10.02], [-1.54, 6.531, 10.02], [-4.618, 10.878, 10.019], [-1.539, 2.172, 10.022], [-3.078, 8.747, 11.542], [-6.164, 8.75, 11.543], [0.005, 0.043, 11.537], [-3.08, 4.398, 11.543], [-0.003, 4.392, 11.542], [-7.697, 9.804, 11.551], [-1.54, 5.442, 11.555], [-4.619, 9.784, 11.558], [-4.619, 5.443, 11.561], [1.54, 5.43, 11.562], [-1.498, 2.596, 13.251], [-4.586, 11.32, 13.245], [-4.584, 6.923, 13.286], [-1.506, 6.947, 13.278], [1.564, 2.571, 13.294], [-7.677, 9.419, 15.821], [-4.535, 4.51, 15.829], [-1.482, 5.627, 15.972], [1.593, 3.902, 16.037], [-4.636, 10.61, 16.06], [-4.646, 7.627, 16.137], [-1.572, 2.597, 16.142], [-5.679, 12.189, 18.659], [0.411, 2.224, 18.507], [-2.635, 4.145, 18.966], [-5.817, 5.974, 18.58], [0.393, 5.356, 18.832], [-2.608, 7.222, 18.502], [-5.725, 9.087, 19.086], [1.912, 2.821, 21.317], [-1.094, 1.586, 21.521], [-4.31, 3.46, 21.582], [-4.121, 9.674, 21.764], [-1.098, 4.682, 21.766], [-4.216, 6.592, 21.266], [-7.368, 8.416, 21.742]]}}, {"contact_face": "(110)", "contact_strains_percent": [1.4, -3.9], "area_angstrom2": 67.0, "formula": "C60In34Si60", "electron_barrier_eV": 0.69, "hole_barrier_eV": 1.53, "interface_energy_J_per_m2": 1.91, "k_mesh": [4, 4, 1], "largest_force_eV_per_angstrom": 0.047, "relaxation_settled": true, "thickest_mixed_layer_angstrom": 0.0, "contact_atoms": 34, "contact_atoms_over_3.6_angstrom_from_the_semiconductors": 24, "structure_from_the_learned_potential": {"lattice_angstrom": [[-6.157, 4.354, 0.0], [-3.079, -8.707, 0.0], [1.167, 2.655, 32.589]], "species": ["In", "In", "In", "In", "In", "In", "In", "In", "In", "In", "In", "C", "C", "C", "Si", "Si", "Si", "C", "Si", "C", "Si", "C", "Si", "Si", "C", "C", "C", "C", "Si", "Si", "Si", "Si", "C", "Si", "C", "Si", "C", "Si", "C", "Si", "C", "Si", "C", "Si", "C", "Si", "C", "Si", "C", "Si", "C", "Si", "C", "Si", "C", "Si", "C", "Si", "C", "Si", "C", "Si", "C", "Si", "C", "Si", "C", "Si", "C", "Si", "C", "Si", "C", "Si", "C", "Si", "C", "Si", "C", "Si", "C", "Si", "C", "Si", "C", "Si", "C", "Si", "C", "Si", "C", "Si", "C", "Si", "C", "Si", "C", "Si", "C", "Si", "C", "Si", "C", "Si", "C", "Si", "C", "Si", "C", "Si", "C", "Si", "Si", "Si", "Si", "C", "C", "C", "C", "C", "Si", "C", "Si", "Si", "Si", "Si", "C", "C", "Si", "C", "C", "In", "In", "In", "In", "In", "In", "In", "In", "In", "In", "In", "In", "In", "In", "In", "In", "In", "In", "In", "In", "In", "In", "In"], "cartesian_positions_angstrom": [[-2.759, -8.081, -13.109], [-0.262, -2.561, -12.835], [-2.741, -0.73, -12.915], [-3.484, -4.999, -12.832], [-5.63, -1.829, -12.45], [-3.424, 2.73, -12.522], [-6.091, 0.369, -10.228], [-6.134, -3.941, -10.24], [-3.05, -8.265, -10.193], [-3.02, -3.924, -10.182], [-3.022, 0.438, -10.215], [-3.078, -5.453, -8.458], [-6.16, -1.112, -8.468], [-6.16, 3.25, -8.482], [-4.616, 2.224, -8.446], [-4.617, -6.478, -8.433], [-7.704, -2.137, -8.436], [-3.072, -1.086, -8.466], [-1.546, -2.129, -8.439], [-6.155, -5.447, -8.466], [-4.604, -2.132, -8.445], [-1.541, -3.272, -6.934], [-3.079, -4.36, -6.934], [-6.157, -0.005, -6.946], [-4.617, -7.626, -6.933], [-4.622, 1.085, -6.936], [-7.696, -3.274, -6.93], [-4.617, -3.27, -6.93], [-3.08, -8.716, -6.941], [-3.081, 0.0, -6.94], [-6.157, -4.359, -6.938], [-4.623, -2.171, -5.388], [-6.154, -5.445, -5.389], [-4.621, 2.179, -5.39], [-6.161, -1.083, -5.395], [-1.542, -2.174, -5.389], [-3.079, -5.438, -5.387], [-4.615, -6.532, -5.39], [-3.084, -1.088, -5.391], [-7.697, -2.176, -5.389], [-6.161, 3.264, -5.388], [-3.079, 0.0, -3.848], [-4.618, -3.265, -3.848], [-6.157, -4.354, -3.848], [-4.618, 1.088, -3.848], [0.0, 0.0, -3.848], [-1.539, -3.265, -3.848], [-3.079, -4.354, -3.848], [-1.539, 1.088, -3.848], [-6.157, 0.0, -3.848], [-7.696, -3.265, -3.848], [-4.618, -6.531, -2.309], [-3.079, -1.088, -2.309], [-4.618, -2.177, -2.309], [-6.157, -5.442, -2.309], [-7.696, -2.177, -2.309], [-6.157, 3.265, -2.309], [-1.539, -2.177, -2.309], [-3.079, -5.442, -2.309], [-4.618, 2.177, -2.309], [-6.157, -1.088, -2.309], [-3.079, -4.354, -0.77], [-1.539, 1.088, -0.77], [-3.079, 0.0, -0.77], [-4.618, -3.265, -0.77], [-6.157, 0.0, -0.77], [-7.696, -3.265, -0.77], [0.0, 0.0, -0.77], [-1.539, -3.265, -0.77], [-6.157, -4.354, -0.77], [-4.618, 1.088, -0.77], [-1.539, -2.177, 0.77], [-3.079, -5.442, 0.77], [-4.618, -6.531, 0.77], [-3.079, -1.088, 0.77], [-4.618, 2.177, 0.77], [-6.157, -1.088, 0.77], [-7.696, -2.177, 0.77], [-6.157, 3.265, 0.77], [-4.618, -2.177, 0.77], [-6.157, -5.442, 0.77], [0.0, 0.0, 2.309], [-1.539, -3.265, 2.309], [-3.079, -4.354, 2.309], [-1.539, 1.088, 2.309], [-6.157, -4.354, 2.309], [-4.618, 1.088, 2.309], [-6.157, 0.0, 2.309], [-7.696, -3.265, 2.309], [-3.079, 0.0, 2.309], [-4.618, -3.265, 2.309], [-7.696, -2.177, 3.848], [-6.157, 3.265, 3.848], [-1.539, -2.177, 3.848], [-3.079, -5.442, 3.848], [-4.618, -2.177, 3.848], [-6.157, -5.442, 3.848], [-4.618, 2.177, 3.848], [-6.157, -1.088, 3.848], [-4.618, -6.531, 3.848], [-3.079, -1.088, 3.848], [-6.154, 0.001, 5.389], [-7.709, -3.263, 5.391], [-0.005, -0.001, 5.391], [-1.535, -3.264, 5.389], [-3.077, 0.001, 5.392], [-4.623, -3.268, 5.386], [-6.167, -4.349, 5.389], [-4.615, 1.092, 5.392], [-3.078, -4.348, 5.389], [-1.54, 1.092, 5.39], [-7.701, -2.184, 6.941], [-1.543, -2.18, 6.939], [-4.62, -6.535, 6.943], [-4.622, -2.185, 6.937], [-3.084, -1.096, 6.936], [-6.156, 3.254, 6.934], [-6.161, -1.095, 6.933], [-3.08, -5.446, 6.93], [-6.157, -5.446, 6.932], [-4.614, 2.171, 6.946], [-7.696, -3.284, 8.467], [-3.08, -8.662, 8.436], [-6.157, -4.316, 8.447], [-6.172, 0.042, 8.442], [-3.08, 0.039, 8.448], [-1.545, -3.266, 8.465], [-1.541, 1.072, 8.462], [-3.077, -4.309, 8.446], [-4.62, -3.283, 8.46], [-4.624, 1.069, 8.483], [-7.674, -1.75, 10.183], [-4.624, 2.603, 10.189], [-4.603, -1.776, 10.217], [-1.51, -1.757, 10.232], [-4.608, -6.136, 10.228], [-4.428, -3.833, 12.474], [-1.809, 0.536, 12.462], [-7.189, -5.567, 13.013], [-7.535, 1.022, 12.732], [-8.067, -2.391, 12.99], [-4.811, -0.267, 12.845], [-4.372, -6.037, 14.763], [-3.275, -2.033, 15.0], [-9.631, -5.25, 14.85], [-6.098, -3.273, 15.185], [-7.172, -0.232, 15.49], [-4.088, 1.185, 15.466], [-2.203, -0.191, 17.523], [-3.532, -4.153, 17.384], [-6.141, 1.935, 17.756], [-6.388, -5.33, 17.552], [-8.701, -2.964, 16.914], [-5.186, -1.243, 17.715]]}, "structure_relaxed_in_r2scan": {"lattice_angstrom": [[-6.157, 4.354, 0.0], [-3.079, -8.707, 0.0], [1.193, 2.523, 32.758]], "species": ["In", "In", "In", "In", "In", "In", "In", "In", "In", "In", "In", "C", "C", "C", "Si", "Si", "Si", "C", "Si", "C", "Si", "C", "Si", "Si", "C", "C", "C", "C", "Si", "Si", "Si", "Si", "C", "Si", "C", "Si", "C", "Si", "C", "Si", "C", "Si", "C", "Si", "C", "Si", "C", "Si", "C", "Si", "C", "Si", "C", "Si", "C", "Si", "C", "Si", "C", "Si", "C", "Si", "C", "Si", "C", "Si", "C", "Si", "C", "Si", "C", "Si", "C", "Si", "C", "Si", "C", "Si", "C", "Si", "C", "Si", "C", "Si", "C", "Si", "C", "Si", "C", "Si", "C", "Si", "C", "Si", "C", "Si", "C", "Si", "C", "Si", "C", "Si", "C", "Si", "C", "Si", "C", "Si", "C", "Si", "C", "Si", "Si", "Si", "Si", "C", "C", "C", "C", "C", "Si", "C", "Si", "Si", "Si", "Si", "C", "C", "Si", "C", "C", "In", "In", "In", "In", "In", "In", "In", "In", "In", "In", "In", "In", "In", "In", "In", "In", "In", "In", "In", "In", "In", "In", "In"], "cartesian_positions_angstrom": [[-2.984, -8.343, -13.03], [0.025, -2.787, -12.874], [-2.967, -1.094, -12.72], [-3.038, -5.202, -12.757], [-5.973, -1.949, -12.498], [-3.191, 2.758, -12.542], [-6.086, 0.348, -10.213], [-6.092, -3.983, -10.226], [-3.014, -8.277, -10.155], [-3.021, -3.904, -10.159], [-3.029, 0.441, -10.189], [-3.078, -5.436, -8.463], [-6.158, -1.102, -8.475], [-6.161, 3.25, -8.485], [-4.617, 2.21, -8.458], [-4.613, -6.476, -8.448], [-7.71, -2.137, -8.454], [-3.082, -1.073, -8.46], [-1.557, -2.127, -8.453], [-6.158, -5.44, -8.466], [-4.606, -2.133, -8.444], [-1.539, -3.266, -6.933], [-3.078, -4.353, -6.93], [-6.158, 0.001, -6.938], [-4.617, -7.62, -6.932], [-4.62, 1.088, -6.928], [-7.698, -3.27, -6.931], [-4.618, -3.267, -6.926], [-3.081, -8.714, -6.94], [-3.08, 0.006, -6.929], [-6.158, -4.352, -6.933], [-4.618, -2.172, -5.387], [-6.158, -5.441, -5.388], [-4.619, 2.18, -5.388], [-6.159, -1.087, -5.392], [-1.539, -2.174, -5.389], [-3.079, -5.44, -5.386], [-4.618, -6.528, -5.389], [-3.078, -1.086, -5.387], [-7.698, -2.175, -5.389], [-6.158, 3.268, -5.391], [-3.079, 0.0, -3.848], [-4.618, -3.265, -3.848], [-6.157, -4.354, -3.848], [-4.618, 1.088, -3.848], [0.0, 0.0, -3.848], [-1.539, -3.265, -3.848], [-3.079, -4.354, -3.848], [-1.539, 1.088, -3.848], [-6.157, 0.0, -3.848], [-7.696, -3.265, -3.848], [-4.618, -6.531, -2.309], [-3.079, -1.088, -2.309], [-4.618, -2.177, -2.309], [-6.157, -5.442, -2.309], [-7.696, -2.177, -2.309], [-6.157, 3.265, -2.309], [-1.539, -2.177, -2.309], [-3.079, -5.442, -2.309], [-4.618, 2.177, -2.309], [-6.157, -1.088, -2.309], [-3.079, -4.354, -0.77], [-1.539, 1.088, -0.77], [-3.079, 0.0, -0.77], [-4.618, -3.265, -0.77], [-6.157, 0.0, -0.77], [-7.696, -3.265, -0.77], [0.0, 0.0, -0.77], [-1.539, -3.265, -0.77], [-6.157, -4.354, -0.77], [-4.618, 1.088, -0.77], [-1.539, -2.177, 0.77], [-3.079, -5.442, 0.77], [-4.618, -6.531, 0.77], [-3.079, -1.088, 0.77], [-4.618, 2.177, 0.77], [-6.157, -1.088, 0.77], [-7.696, -2.177, 0.77], [-6.157, 3.265, 0.77], [-4.618, -2.177, 0.77], [-6.157, -5.442, 0.77], [0.0, 0.0, 2.309], [-1.539, -3.265, 2.309], [-3.079, -4.354, 2.309], [-1.539, 1.088, 2.309], [-6.157, -4.354, 2.309], [-4.618, 1.088, 2.309], [-6.157, 0.0, 2.309], [-7.696, -3.265, 2.309], [-3.079, 0.0, 2.309], [-4.618, -3.265, 2.309], [-7.696, -2.177, 3.848], [-6.157, 3.265, 3.848], [-1.539, -2.177, 3.848], [-3.079, -5.442, 3.848], [-4.618, -2.177, 3.848], [-6.157, -5.442, 3.848], [-4.618, 2.177, 3.848], [-6.157, -1.088, 3.848], [-4.618, -6.531, 3.848], [-3.079, -1.088, 3.848], [-6.155, -0.0, 5.39], [-7.694, -3.267, 5.388], [0.003, 0.001, 5.389], [-1.536, -3.265, 5.386], [-3.076, 0.003, 5.388], [-4.616, -3.266, 5.388], [-6.155, -4.354, 5.39], [-4.617, 1.088, 5.391], [-3.076, -4.352, 5.388], [-1.536, 1.09, 5.387], [-7.692, -2.186, 6.935], [-1.536, -2.177, 6.928], [-4.613, -6.529, 6.932], [-4.614, -2.18, 6.934], [-3.076, -1.092, 6.928], [-6.152, 3.26, 6.934], [-6.154, -1.096, 6.933], [-3.071, -5.446, 6.931], [-6.155, -5.449, 6.932], [-4.614, 2.171, 6.941], [-7.689, -3.284, 8.476], [-3.082, -8.662, 8.449], [-6.147, -4.327, 8.46], [-6.161, 0.038, 8.454], [-3.062, 0.036, 8.451], [-1.531, -3.258, 8.46], [-1.533, 1.093, 8.46], [-3.064, -4.307, 8.448], [-4.61, -3.275, 8.461], [-4.611, 1.069, 8.482], [-7.696, -1.74, 10.143], [-4.623, 2.544, 10.22], [-4.632, -1.846, 10.228], [-1.54, -1.744, 10.173], [-4.62, -6.151, 10.221], [-4.604, -3.901, 12.446], [-1.583, 0.563, 12.526], [-7.381, -5.23, 12.994], [-7.717, 1.131, 12.709], [-7.916, -2.094, 12.983], [-4.707, 0.174, 12.485], [-4.258, -5.921, 14.783], [-3.78, -1.987, 14.841], [-9.783, -5.484, 14.959], [-6.651, -3.395, 15.523], [-7.029, -0.168, 15.394], [-3.894, 1.224, 15.301], [-2.511, -0.522, 17.648], [-3.221, -3.856, 17.458], [-5.897, 2.006, 17.696], [-5.885, -5.521, 17.631], [-9.186, -2.975, 17.305], [-5.54, -1.444, 17.818]]}}, {"contact_face": "(001)", "contact_strains_percent": [6.2, 0.1], "area_angstrom2": 67.0, "formula": "C60In35Si60", "electron_barrier_eV": 0.68, "hole_barrier_eV": 1.54, "interface_energy_J_per_m2": 1.94, "k_mesh": [4, 4, 1], "largest_force_eV_per_angstrom": 0.117, "relaxation_settled": true, "thickest_mixed_layer_angstrom": 0.0, "contact_atoms": 35, "contact_atoms_over_3.6_angstrom_from_the_semiconductors": 25, "structure_from_the_learned_potential": {"lattice_angstrom": [[-6.157, 4.354, 0.0], [-3.079, -8.707, 0.0], [-0.398, 1.598, 33.029]], "species": ["In", "In", "In", "In", "In", "In", "In", "In", "In", "In", "In", "In", "C", "C", "C", "Si", "C", "Si", "Si", "C", "Si", "Si", "C", "C", "Si", "C", "C", "C", "Si", "Si", "Si", "Si", "Si", "C", "Si", "C", "Si", "C", "Si", "C", "Si", "C", "Si", "C", "Si", "C", "Si", "C", "Si", "C", "Si", "C", "Si", "C", "Si", "C", "Si", "C", "Si", "C", "Si", "C", "Si", "C", "Si", "C", "Si", "C", "Si", "C", "Si", "C", "Si", "C", "Si", "C", "Si", "C", "Si", "C", "Si", "C", "Si", "C", "Si", "C", "Si", "C", "Si", "C", "Si", "C", "Si", "C", "Si", "C", "Si", "C", "Si", "C", "Si", "C", "Si", "C", "Si", "C", "Si", "C", "Si", "C", "Si", "C", "Si", "Si", "C", "Si", "C", "C", "Si", "C", "C", "Si", "C", "Si", "Si", "Si", "Si", "C", "Si", "C", "C", "C", "In", "In", "In", "In", "In", "In", "In", "In", "In", "In", "In", "In", "In", "In", "In", "In", "In", "In", "In", "In", "In", "In", "In"], "cartesian_positions_angstrom": [[-1.634, 1.727, -14.134], [-5.934, -0.533, -12.981], [-6.481, -4.944, -12.853], [-3.51, -3.682, -13.179], [-2.229, -6.543, -12.518], [-0.137, -1.707, -12.623], [-2.959, -0.691, -12.872], [-3.117, -8.308, -10.246], [-6.158, 0.452, -10.205], [-6.136, -3.91, -10.16], [-3.064, -3.952, -10.222], [-3.083, 0.449, -10.197], [-6.156, 3.259, -8.473], [-6.159, -1.079, -8.468], [-3.083, -1.1, -8.477], [-4.627, -2.12, -8.438], [-3.081, -5.465, -8.482], [-7.685, -2.133, -8.445], [-1.544, -2.127, -8.441], [-6.158, -5.451, -8.456], [-4.614, 2.227, -8.435], [-4.627, -6.488, -8.438], [-4.619, -3.271, -6.935], [-1.542, -3.27, -6.934], [-3.078, -8.71, -6.94], [-7.696, -3.27, -6.931], [-4.617, 1.082, -6.931], [-1.541, 1.079, -6.931], [-6.159, -0.001, -6.937], [-3.08, -4.362, -6.947], [-6.157, -4.359, -6.932], [-3.08, -0.011, -6.94], [-4.618, -2.175, -5.389], [-6.156, -5.442, -5.386], [-4.616, 2.179, -5.387], [-6.157, -1.087, -5.39], [-1.541, -2.175, -5.388], [-3.079, -5.441, -5.392], [-4.618, -6.529, -5.388], [-3.079, -1.088, -5.389], [-7.696, -2.174, -5.388], [-6.157, 3.265, -5.391], [-3.079, 0.0, -3.848], [-4.618, -3.265, -3.848], [-6.157, -4.354, -3.848], [-4.618, 1.088, -3.848], [0.0, 0.0, -3.848], [-1.539, -3.265, -3.848], [-3.079, -4.354, -3.848], [-1.539, 1.088, -3.848], [-6.157, 0.0, -3.848], [-7.696, -3.265, -3.848], [-4.618, -6.531, -2.309], [-3.079, -1.088, -2.309], [-4.618, -2.177, -2.309], [-6.157, -5.442, -2.309], [-7.696, -2.177, -2.309], [-6.157, 3.265, -2.309], [-1.539, -2.177, -2.309], [-3.079, -5.442, -2.309], [-4.618, 2.177, -2.309], [-6.157, -1.088, -2.309], [-3.079, -4.354, -0.77], [-1.539, 1.088, -0.77], [-3.079, 0.0, -0.77], [-4.618, -3.265, -0.77], [-6.157, 0.0, -0.77], [-7.696, -3.265, -0.77], [0.0, 0.0, -0.77], [-1.539, -3.265, -0.77], [-6.157, -4.354, -0.77], [-4.618, 1.088, -0.77], [-1.539, -2.177, 0.77], [-3.079, -5.442, 0.77], [-4.618, -6.531, 0.77], [-3.079, -1.088, 0.77], [-4.618, 2.177, 0.77], [-6.157, -1.088, 0.77], [-7.696, -2.177, 0.77], [-6.157, 3.265, 0.77], [-4.618, -2.177, 0.77], [-6.157, -5.442, 0.77], [0.0, 0.0, 2.309], [-1.539, -3.265, 2.309], [-3.079, -4.354, 2.309], [-1.539, 1.088, 2.309], [-6.157, -4.354, 2.309], [-4.618, 1.088, 2.309], [-6.157, 0.0, 2.309], [-7.696, -3.265, 2.309], [-3.079, 0.0, 2.309], [-4.618, -3.265, 2.309], [-7.696, -2.177, 3.848], [-6.157, 3.265, 3.848], [-1.539, -2.177, 3.848], [-3.079, -5.442, 3.848], [-4.618, -2.177, 3.848], [-6.157, -5.442, 3.848], [-4.618, 2.177, 3.848], [-6.157, -1.088, 3.848], [-4.618, -6.531, 3.848], [-3.079, -1.088, 3.848], [-6.157, 0.001, 5.389], [-7.696, -3.266, 5.387], [0.0, 0.003, 5.388], [-1.538, -3.264, 5.388], [-3.079, 0.002, 5.389], [-4.618, -3.266, 5.39], [-6.157, -4.352, 5.388], [-4.618, 1.088, 5.391], [-3.077, -4.351, 5.388], [-1.54, 1.088, 5.389], [-1.538, -2.18, 6.936], [-4.618, -6.534, 6.937], [-3.077, -5.45, 6.929], [-4.619, 2.17, 6.94], [-3.08, -1.097, 6.934], [-6.158, -5.45, 6.931], [-7.697, -2.185, 6.936], [-6.156, -1.098, 6.933], [-6.156, 3.259, 6.931], [-4.618, -2.188, 6.944], [-1.538, -3.27, 8.452], [-3.068, -4.311, 8.439], [-6.16, 0.04, 8.443], [-6.165, -4.316, 8.441], [-3.083, -8.666, 8.447], [-4.619, -7.629, 8.458], [-3.078, 0.044, 8.442], [-4.618, -3.293, 8.47], [-4.62, 1.074, 8.472], [-7.7, -3.281, 8.461], [-1.465, -1.792, 10.215], [-4.565, 2.602, 10.197], [-7.732, -1.749, 10.167], [-4.627, -6.152, 10.236], [-4.611, -1.796, 10.225], [-2.898, 0.27, 12.208], [-4.366, -4.078, 12.526], [-2.982, -7.487, 12.639], [-6.309, -1.585, 12.884], [-1.384, -3.122, 12.866], [-4.704, 2.636, 13.141], [-2.221, -5.039, 15.296], [-7.148, -3.655, 15.146], [-5.093, -6.22, 14.735], [-0.76, -0.693, 15.115], [-5.503, 0.702, 15.557], [-3.67, -1.613, 14.536], [-4.578, -3.542, 16.658], [-2.823, -7.078, 17.735], [-4.978, 2.997, 17.841], [-2.772, 0.639, 17.113], [-1.846, -2.457, 17.555], [-6.289, -1.192, 17.931]]}, "structure_relaxed_in_r2scan": {"lattice_angstrom": [[-6.157, 4.354, 0.0], [-3.079, -8.707, 0.0], [-0.175, 1.597, 33.194]], "species": ["In", "In", "In", "In", "In", "In", "In", "In", "In", "In", "In", "In", "C", "C", "C", "Si", "C", "Si", "Si", "C", "Si", "Si", "C", "C", "Si", "C", "C", "C", "Si", "Si", "Si", "Si", "Si", "C", "Si", "C", "Si", "C", "Si", "C", "Si", "C", "Si", "C", "Si", "C", "Si", "C", "Si", "C", "Si", "C", "Si", "C", "Si", "C", "Si", "C", "Si", "C", "Si", "C", "Si", "C", "Si", "C", "Si", "C", "Si", "C", "Si", "C", "Si", "C", "Si", "C", "Si", "C", "Si", "C", "Si", "C", "Si", "C", "Si", "C", "Si", "C", "Si", "C", "Si", "C", "Si", "C", "Si", "C", "Si", "C", "Si", "C", "Si", "C", "Si", "C", "Si", "C", "Si", "C", "Si", "C", "Si", "C", "Si", "Si", "C", "Si", "C", "C", "Si", "C", "C", "Si", "C", "Si", "Si", "Si", "Si", "C", "Si", "C", "C", "C", "In", "In", "In", "In", "In", "In", "In", "In", "In", "In", "In", "In", "In", "In", "In", "In", "In", "In", "In", "In", "In", "In", "In"], "cartesian_positions_angstrom": [[-1.7, 1.749, -14.163], [-5.942, -0.663, -12.959], [-6.533, -4.871, -12.867], [-3.574, -3.653, -13.129], [-2.343, -6.546, -12.481], [-0.094, -1.779, -12.475], [-2.894, -0.738, -12.816], [-3.12, -8.334, -10.234], [-6.173, 0.411, -10.196], [-6.143, -3.926, -10.148], [-3.085, -3.986, -10.21], [-3.088, 0.436, -10.179], [-6.149, 3.265, -8.475], [-6.147, -1.076, -8.469], [-3.074, -1.096, -8.476], [-4.612, -2.127, -8.452], [-3.069, -5.464, -8.477], [-7.674, -2.139, -8.457], [-1.536, -2.13, -8.453], [-6.146, -5.442, -8.453], [-4.601, 2.228, -8.454], [-4.619, -6.492, -8.45], [-4.613, -3.268, -6.934], [-1.536, -3.267, -6.936], [-3.071, -8.705, -6.936], [-7.69, -3.265, -6.929], [-4.613, 1.089, -6.933], [-1.534, 1.081, -6.931], [-6.152, 0.005, -6.933], [-3.075, -4.36, -6.943], [-6.151, -4.354, -6.927], [-3.075, -0.005, -6.938], [-4.614, -2.176, -5.39], [-6.153, -5.442, -5.384], [-4.614, 2.179, -5.389], [-6.154, -1.087, -5.39], [-1.538, -2.175, -5.391], [-3.077, -5.44, -5.391], [-4.615, -6.53, -5.39], [-3.077, -1.087, -5.389], [-7.694, -2.173, -5.389], [-6.154, 3.266, -5.39], [-3.079, 0.0, -3.848], [-4.618, -3.265, -3.848], [-6.157, -4.354, -3.848], [-4.618, 1.088, -3.848], [0.0, 0.0, -3.848], [-1.539, -3.265, -3.848], [-3.079, -4.354, -3.848], [-1.539, 1.088, -3.848], [-6.157, 0.0, -3.848], [-7.696, -3.265, -3.848], [-4.618, -6.531, -2.309], [-3.079, -1.088, -2.309], [-4.618, -2.177, -2.309], [-6.157, -5.442, -2.309], [-7.696, -2.177, -2.309], [-6.157, 3.265, -2.309], [-1.539, -2.177, -2.309], [-3.079, -5.442, -2.309], [-4.618, 2.177, -2.309], [-6.157, -1.088, -2.309], [-3.079, -4.354, -0.77], [-1.539, 1.088, -0.77], [-3.079, 0.0, -0.77], [-4.618, -3.265, -0.77], [-6.157, 0.0, -0.77], [-7.696, -3.265, -0.77], [0.0, 0.0, -0.77], [-1.539, -3.265, -0.77], [-6.157, -4.354, -0.77], [-4.618, 1.088, -0.77], [-1.539, -2.177, 0.77], [-3.079, -5.442, 0.77], [-4.618, -6.531, 0.77], [-3.079, -1.088, 0.77], [-4.618, 2.177, 0.77], [-6.157, -1.088, 0.77], [-7.696, -2.177, 0.77], [-6.157, 3.265, 0.77], [-4.618, -2.177, 0.77], [-6.157, -5.442, 0.77], [0.0, 0.0, 2.309], [-1.539, -3.265, 2.309], [-3.079, -4.354, 2.309], [-1.539, 1.088, 2.309], [-6.157, -4.354, 2.309], [-4.618, 1.088, 2.309], [-6.157, 0.0, 2.309], [-7.696, -3.265, 2.309], [-3.079, 0.0, 2.309], [-4.618, -3.265, 2.309], [-7.696, -2.177, 3.848], [-6.157, 3.265, 3.848], [-1.539, -2.177, 3.848], [-3.079, -5.442, 3.848], [-4.618, -2.177, 3.848], [-6.157, -5.442, 3.848], [-4.618, 2.177, 3.848], [-6.157, -1.088, 3.848], [-4.618, -6.531, 3.848], [-3.079, -1.088, 3.848], [-6.159, 0.0, 5.388], [-7.697, -3.266, 5.386], [-0.001, 0.003, 5.389], [-1.541, -3.265, 5.385], [-3.082, 0.003, 5.388], [-4.619, -3.265, 5.39], [-6.158, -4.352, 5.388], [-4.621, 1.089, 5.389], [-3.08, -4.352, 5.386], [-1.542, 1.088, 5.391], [-1.542, -2.175, 6.926], [-4.621, -6.53, 6.935], [-3.082, -5.445, 6.926], [-4.625, 2.172, 6.936], [-3.083, -1.092, 6.932], [-6.162, -5.448, 6.933], [-7.701, -2.179, 6.927], [-6.16, -1.094, 6.929], [-6.161, 3.264, 6.931], [-4.623, -2.182, 6.938], [-1.544, -3.262, 8.45], [-3.075, -4.312, 8.448], [-6.169, 0.04, 8.451], [-6.174, -4.307, 8.446], [-3.082, -8.663, 8.453], [-4.624, -7.622, 8.476], [-3.087, 0.046, 8.444], [-4.626, -3.281, 8.475], [-4.627, 1.078, 8.477], [-7.705, -3.266, 8.462], [-1.496, -1.814, 10.197], [-4.587, 2.603, 10.177], [-7.739, -1.738, 10.149], [-4.633, -6.153, 10.23], [-4.631, -1.805, 10.219], [-2.833, 0.202, 12.197], [-4.404, -4.088, 12.481], [-2.946, -7.518, 12.532], [-6.277, -1.578, 12.84], [-1.382, -3.175, 12.799], [-4.697, 2.561, 13.096], [-2.178, -4.982, 15.4], [-7.243, -3.668, 15.048], [-5.092, -6.162, 14.766], [-0.796, -0.696, 15.101], [-5.506, 0.725, 15.584], [-3.655, -1.627, 14.539], [-4.659, -3.581, 16.668], [-2.718, -7.14, 17.776], [-4.944, 2.929, 18.006], [-2.762, 0.755, 17.184], [-1.875, -2.33, 17.669], [-6.158, -1.178, 17.982]]}}, {"contact_face": "(211)", "contact_strains_percent": [1.6, -6.8], "area_angstrom2": 53.6, "formula": "C48In27Si48", "electron_barrier_eV": 0.69, "hole_barrier_eV": 1.54, "interface_energy_J_per_m2": 1.92, "k_mesh": [6, 4, 1], "largest_force_eV_per_angstrom": 0.077, "relaxation_settled": true, "thickest_mixed_layer_angstrom": 0.0, "contact_atoms": 27, "contact_atoms_over_3.6_angstrom_from_the_semiconductors": 19, "structure_from_the_learned_potential": {"lattice_angstrom": [[-3.079, 4.354, 0.0], [-9.236, -4.354, 0.0], [1.588, -1.246, 32.73]], "species": ["In", "In", "In", "In", "In", "In", "In", "In", "In", "C", "C", "C", "Si", "C", "Si", "Si", "Si", "C", "Si", "C", "Si", "C", "C", "Si", "Si", "Si", "C", "Si", "C", "Si", "C", "Si", "C", "Si", "C", "Si", "C", "Si", "C", "Si", "C", "Si", "C", "Si", "C", "Si", "C", "Si", "C", "Si", "C", "Si", "C", "Si", "C", "Si", "C", "Si", "C", "Si", "C", "Si", "C", "Si", "C", "Si", "C", "Si", "C", "Si", "C", "Si", "C", "Si", "C", "Si", "C", "Si", "C", "Si", "C", "Si", "C", "Si", "C", "Si", "C", "Si", "C", "Si", "Si", "Si", "C", "C", "Si", "C", "C", "Si", "Si", "Si", "C", "C", "C", "Si", "C", "In", "In", "In", "In", "In", "In", "In", "In", "In", "In", "In", "In", "In", "In", "In", "In", "In", "In"], "cartesian_positions_angstrom": [[-2.879, 3.596, -12.984], [-6.15, -2.529, -12.92], [-2.949, -0.847, -12.819], [-6.229, 0.583, -13.08], [-9.081, -1.604, -12.461], [-9.219, -3.928, -10.23], [-3.059, 0.423, -10.214], [-9.205, 0.453, -10.192], [-6.117, 0.422, -10.185], [-3.078, -1.094, -8.473], [-3.08, 3.258, -8.475], [-6.157, -1.102, -8.475], [-10.78, -2.129, -8.443], [-9.236, -1.099, -8.463], [-7.698, -2.135, -8.444], [-4.619, 2.228, -8.446], [-4.61, -2.128, -8.438], [-1.538, 1.083, -6.93], [-3.079, -0.006, -6.941], [-4.618, 1.085, -6.938], [-9.237, -4.361, -6.944], [-7.699, -3.272, -6.934], [-7.695, 1.083, -6.937], [-9.235, -0.003, -6.934], [-6.156, -0.008, -6.942], [-10.775, -2.172, -5.387], [-3.075, -1.088, -5.389], [-7.699, -2.176, -5.39], [-3.081, 3.264, -5.392], [-7.692, 2.178, -5.393], [-9.237, -1.086, -5.388], [-4.618, 2.178, -5.392], [-6.156, -1.09, -5.39], [-9.236, 0.0, -3.848], [-1.539, 1.088, -3.848], [-6.157, 0.0, -3.848], [-7.696, -3.265, -3.848], [-3.079, 0.0, -3.848], [-7.696, 1.088, -3.848], [-3.079, 4.354, -3.848], [-4.618, 1.088, -3.848], [-7.696, 2.177, -2.309], [-9.236, -1.088, -2.309], [-4.618, 2.177, -2.309], [-6.157, -1.088, -2.309], [-10.775, -2.177, -2.309], [-3.079, -1.088, -2.309], [-7.696, -2.177, -2.309], [-3.079, 3.265, -2.309], [-3.079, 0.0, -0.77], [-7.696, 1.088, -0.77], [-12.314, 0.0, -0.77], [-4.618, 1.088, -0.77], [-9.236, 0.0, -0.77], [-1.539, 1.088, -0.77], [-6.157, 0.0, -0.77], [-7.696, -3.265, -0.77], [-10.775, -2.177, 0.77], [-3.079, -1.088, 0.77], [-7.696, -2.177, 0.77], [-3.079, 3.265, 0.77], [-7.696, 2.177, 0.77], [-9.236, -1.088, 0.77], [-4.618, 2.177, 0.77], [-6.157, -1.088, 0.77], [-9.236, 0.0, 2.309], [-1.539, 1.088, 2.309], [-6.157, 0.0, 2.309], [-7.696, -3.265, 2.309], [-3.079, 0.0, 2.309], [-7.696, 1.088, 2.309], [-3.079, 4.354, 2.309], [-4.618, 1.088, 2.309], [-7.696, 2.177, 3.848], [-9.236, -1.088, 3.848], [-4.618, 2.177, 3.848], [-6.157, -1.088, 3.848], [-10.775, -2.177, 3.848], [-3.079, -1.088, 3.848], [-7.696, -2.177, 3.848], [-3.079, 3.265, 3.848], [-3.074, 0.005, 5.389], [-7.688, 1.087, 5.381], [-12.312, 0.001, 5.386], [-4.612, 1.094, 5.393], [-9.23, 0.005, 5.388], [-1.534, 1.087, 5.392], [-6.149, 0.002, 5.393], [-7.695, -3.269, 5.385], [-4.61, -2.19, 6.936], [-10.768, -2.183, 6.938], [-7.685, -2.183, 6.936], [-9.228, -1.099, 6.925], [-3.072, 3.256, 6.928], [-4.616, 2.174, 6.943], [-3.074, -1.095, 6.931], [-6.145, -1.101, 6.931], [-9.227, -4.313, 8.448], [-9.232, 0.045, 8.435], [-6.152, 0.049, 8.431], [-1.536, 1.073, 8.463], [-7.689, -3.271, 8.462], [-7.697, 1.07, 8.454], [-3.086, 0.05, 8.438], [-4.622, 1.085, 8.469], [-4.581, -1.744, 10.202], [-10.708, -1.748, 10.198], [-7.623, -1.76, 10.241], [-4.578, 2.599, 10.217], [-10.876, 0.527, 12.403], [-1.636, 1.286, 12.833], [-7.549, 0.618, 12.378], [-4.644, 1.18, 12.796], [-8.92, -1.212, 14.408], [-9.482, -5.137, 14.663], [-3.385, -1.194, 14.221], [-6.156, -2.342, 14.699], [-11.004, -2.726, 16.298], [-4.99, 0.702, 16.067], [-9.482, 0.015, 17.203], [-9.247, -4.344, 18.134], [-2.821, -1.168, 17.376], [-6.787, -1.303, 17.504]]}, "structure_relaxed_in_r2scan": {"lattice_angstrom": [[-3.079, 4.354, 0.0], [-9.236, -4.354, 0.0], [1.623, -1.183, 32.666]], "species": ["In", "In", "In", "In", "In", "In", "In", "In", "In", "C", "C", "C", "Si", "C", "Si", "Si", "Si", "C", "Si", "C", "Si", "C", "C", "Si", "Si", "Si", "C", "Si", "C", "Si", "C", "Si", "C", "Si", "C", "Si", "C", "Si", "C", "Si", "C", "Si", "C", "Si", "C", "Si", "C", "Si", "C", "Si", "C", "Si", "C", "Si", "C", "Si", "C", "Si", "C", "Si", "C", "Si", "C", "Si", "C", "Si", "C", "Si", "C", "Si", "C", "Si", "C", "Si", "C", "Si", "C", "Si", "C", "Si", "C", "Si", "C", "Si", "C", "Si", "C", "Si", "C", "Si", "Si", "Si", "C", "C", "Si", "C", "C", "Si", "Si", "Si", "C", "C", "C", "Si", "C", "In", "In", "In", "In", "In", "In", "In", "In", "In", "In", "In", "In", "In", "In", "In", "In", "In", "In"], "cartesian_positions_angstrom": [[-2.878, 3.535, -12.938], [-6.151, -2.529, -12.896], [-2.934, -0.795, -12.807], [-6.267, 0.652, -13.05], [-9.098, -1.674, -12.407], [-9.268, -3.952, -10.217], [-3.106, 0.405, -10.197], [-9.265, 0.4, -10.184], [-6.176, 0.395, -10.187], [-3.07, -1.093, -8.469], [-3.074, 3.275, -8.473], [-6.147, -1.095, -8.475], [-10.778, -2.133, -8.458], [-9.229, -1.099, -8.465], [-7.687, -2.138, -8.454], [-4.607, 2.225, -8.455], [-4.608, -2.135, -8.452], [-1.538, 1.09, -6.934], [-3.073, -0.002, -6.936], [-4.612, 1.086, -6.937], [-9.233, -4.348, -6.936], [-7.69, -3.268, -6.932], [-7.693, 1.084, -6.933], [-9.232, -0.005, -6.934], [-6.152, -0.001, -6.937], [-10.774, -2.174, -5.39], [-3.077, -1.087, -5.389], [-7.694, -2.176, -5.389], [-3.077, 3.268, -5.391], [-7.694, 2.178, -5.389], [-9.233, -1.088, -5.388], [-4.616, 2.179, -5.39], [-6.154, -1.087, -5.391], [-9.236, 0.0, -3.848], [-1.539, 1.088, -3.848], [-6.157, 0.0, -3.848], [-7.696, -3.265, -3.848], [-3.079, 0.0, -3.848], [-7.696, 1.088, -3.848], [-3.079, 4.354, -3.848], [-4.618, 1.088, -3.848], [-7.696, 2.177, -2.309], [-9.236, -1.088, -2.309], [-4.618, 2.177, -2.309], [-6.157, -1.088, -2.309], [-10.775, -2.177, -2.309], [-3.079, -1.088, -2.309], [-7.696, -2.177, -2.309], [-3.079, 3.265, -2.309], [-3.079, 0.0, -0.77], [-7.696, 1.088, -0.77], [-12.314, 0.0, -0.77], [-4.618, 1.088, -0.77], [-9.236, 0.0, -0.77], [-1.539, 1.088, -0.77], [-6.157, 0.0, -0.77], [-7.696, -3.265, -0.77], [-10.775, -2.177, 0.77], [-3.079, -1.088, 0.77], [-7.696, -2.177, 0.77], [-3.079, 3.265, 0.77], [-7.696, 2.177, 0.77], [-9.236, -1.088, 0.77], [-4.618, 2.177, 0.77], [-6.157, -1.088, 0.77], [-9.236, 0.0, 2.309], [-1.539, 1.088, 2.309], [-6.157, 0.0, 2.309], [-7.696, -3.265, 2.309], [-3.079, 0.0, 2.309], [-7.696, 1.088, 2.309], [-3.079, 4.354, 2.309], [-4.618, 1.088, 2.309], [-7.696, 2.177, 3.848], [-9.236, -1.088, 3.848], [-4.618, 2.177, 3.848], [-6.157, -1.088, 3.848], [-10.775, -2.177, 3.848], [-3.079, -1.088, 3.848], [-7.696, -2.177, 3.848], [-3.079, 3.265, 3.848], [-3.08, 0.001, 5.39], [-7.695, 1.088, 5.386], [-12.314, 0.003, 5.389], [-4.618, 1.091, 5.389], [-9.236, 0.002, 5.388], [-1.54, 1.089, 5.39], [-6.156, 0.0, 5.388], [-7.697, -3.262, 5.391], [-4.616, -2.186, 6.935], [-10.778, -2.18, 6.936], [-7.698, -2.175, 6.937], [-9.239, -1.093, 6.932], [-3.078, 3.265, 6.937], [-4.619, 2.178, 6.935], [-3.08, -1.091, 6.937], [-6.154, -1.097, 6.932], [-9.241, -4.302, 8.453], [-9.239, 0.05, 8.442], [-6.15, 0.048, 8.438], [-1.547, 1.084, 8.478], [-7.698, -3.26, 8.474], [-7.693, 1.071, 8.462], [-3.091, 0.049, 8.453], [-4.621, 1.094, 8.468], [-4.568, -1.777, 10.207], [-10.679, -1.753, 10.185], [-7.601, -1.82, 10.26], [-4.562, 2.568, 10.221], [-10.858, 0.575, 12.479], [-1.665, 1.474, 12.874], [-7.573, 0.53, 12.313], [-4.663, 1.152, 12.793], [-8.805, -1.258, 14.476], [-9.568, -5.092, 14.626], [-3.415, -1.218, 14.142], [-6.059, -2.466, 14.782], [-11.062, -2.703, 16.241], [-4.99, 0.712, 16.053], [-9.435, -0.073, 17.226], [-9.231, -4.297, 18.046], [-2.868, -1.126, 17.331], [-6.73, -1.357, 17.515]]}}], "notes_on_the_results": {"notes": ["in cells 2, 3 and 4 the thin contact has sheared, changed its structure or lost its order, as most atoms in its middle have left its crystal's sites, and the interface energy includes what that gained", "the learned potential has this contact's own cell up to 4% from r²SCAN's, so its choice of cells, and the strain energy that the interface energy rests on, are less sure"]}, "run_times": ["structure search with the learned potential PET-MAD, 5 runs (123 to 188 atoms): 493 to 881 s each on 16 vCPUs (AMD EPYC, Intel Xeon).", "r²SCAN relaxation in our DFT code, 4 runs (123 to 188 atoms): 112 to 242 s each on 16 vCPUs (Intel Xeon).", "r²SCAN single point in our DFT code (188 atoms): 551 s on 16 vCPUs (Intel Xeon).", "r²SCAN single point in our DFT code, 3 runs (123 to 155 atoms): 125 to 152 s each on 16 vCPUs (Intel Xeon)."]}